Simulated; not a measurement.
{"formula": "PbIBr", "space_group": "Pnma", "property": "point defect", "of": {"defect": "Br on I's site"}, "method": {"name": "HSE06 supercell at one k-point, with the atoms held where r²SCAN+rVV10 left them after a search in PBEsol, and corrected for its size", "program": "VASP 6.6.1, with our DFT code for the band gap and the permittivities, and pydefect 0.10.1 for the correction", "known_error": "This sort of defect wasn't checked systematically, but donors' levels deeper than 0.1 eV were 0.3 eV from measured ones on average, and anion vacancies' 0.5 eV."}, "notes": ["Charges from +2 to −2 were calculated, in a supercell of 48 atoms whose images lie 12.4 Å apart. There, at one mean-value k-point, away from Γ, VASP relaxed 15 defect structures with PBEsol, and then, with r²SCAN+rVV10, the best at each charge that the defect held. A relaxation stops, often at its first step in the second functional, once it is predicted to gain under 4 meV more in the first or 8 meV in the second, and that gain is counted. One that runs out of steps may have up to 50 meV left. The size correction (after Kumagai and Oba) uses a static permittivity of 22 to 60 by axis.", "An electron that might trap itself beside it wasn't sought. Only the nearest neighbours are listed, so longer bonds may be left out.", "In such a compound of Pb, HSE06's gap may be too wide as well as too narrow, and the levels' depths err with it.", "The remaining notes are on the crystal's structure and ground state.", "Without spin–orbit coupling, the gap in r²SCAN+rVV10 of a halide of Tl or Pb is typically about 10% too narrow.", "With spin–orbit coupling a gap in r²SCAN+rVV10 is usually too narrow, so it needn't be nearer the real one than the gap without."], "caution": "Some of these results are doubtful; see the notes after them.", "values": {"host_band_gap_eV": 3.26, "stable_charges": null, "transition_levels": [{"charges": "+1/0", "above_valence_band_eV": null, "below_conduction_band_eV": null}]}, "structure": {"cell": {"a": 8.664, "b": 4.443, "c": 10.485}, "sites": [["Pb", "4c", 0.1639, 0.25, 0.1546], ["I", "4c", 0.0004, 0.25, 0.6708], ["Br", "4c", 0.3428, 0.25, 0.4464]], "relaxed_in": "r²SCAN+rVV10", "starting_structure": "a calculated one from the Materials Project"}, "ground_state": {"method": "r²SCAN+rVV10", "program": "our DFT code", "energy_above_hull_meV_per_atom": 0, "magnetic_order": "none"}, "notes_on_the_results": {"notes": ["VASP then ran HSE06 on two of the defect's structures and on the perfect cell, with the atoms held. Those are the states that were stable in r²SCAN or might become so, and the hybrid hasn't tested any other charge. The valence-band top is the perfect cell's highest level, moved by r²SCAN's step from its k-point to the true top, and the gap of 3.3 eV is HSE06's by our DFT code. These values leave out spin–orbit coupling, which narrows the ground state's gap by 0.75 eV.", "The study in r²SCAN has these doubts. A hole traps itself beside it by 0.28 eV, and in the perfect crystal by 0.27 eV, so the defect hardly binds it, and the energy and levels at a charge of +1 aren't counted. The hybrid ran only on its structures, so a level beside a charge of +1 isn't settled here either.", "As the Fermi level rises through the gap, the defect's charge seems to go from +1 to 0. (+1/0) isn't settled, and came out 0.01 eV above the valence-band top and 3.25 eV below the conduction-band bottom. No negative state was found to be stable in the gap.", "Counting from the valence-band top, the study from r²SCAN+rVV10's energies, in the same gap, has (+1/0) at 0.28 eV. That study's energy at a charge of +1 isn't plain r²SCAN's, whose self-interaction tends to spread a carrier. The trapped hole's energy is taken from its orbital, as calculated in the same structure without that carrier. Not all of that study's levels are settled.", "At a charge of 0, it has 4 Pb at 3.00 to 3.74 Å and 5 Br at 3.77 to 3.91 Å, where I had 4 Pb at 3.21 to 3.66 Å and 5 Br at 3.79 to 3.91 Å. At a charge of +1, with one unpaired electron and 89% of the atoms' spin on one I and one Br, it has 4 Pb at 2.97 to 3.72 Å and 5 Br at 3.73 to 3.89 Å, where I had 4 Pb at 3.21 to 3.66 Å and 5 Br at 3.79 to 3.91 Å."]}, "run_times": {"this_property": ["Our DFT code, r²SCAN single point, 2 runs (12 atoms): 7 s (45 k-points) and 16 s (108 k-points) on 4 vCPUs (AMD EPYC).", "Our DFT code, r²SCAN single point with band energies, 3 runs (12 atoms): from 15 s (45 k-points, bands at 64 k-points) to 43 s (72 k-points, bands at 4 k-points) on 4 vCPUs, summing to 81 s.", "Our DFT code, r²SCAN single point with band energies (12 atoms, 45 k-points, bands at 27 k-points): 3 s on one H100 GPU.", "Our DFT code, HSE06 single point with band energies (12 atoms, 45 k-points, bands at 7 k-points): 3.0 min on 16 vCPUs (Intel Xeon).", "Our DFT code, r²SCAN DFPT Γ-point phonons, permittivity and Born charges with their ground state (12 atoms, 45 k-points, 84-point k-mesh for the density and further k-points of its own for the field's response): 6 s on one H100 GPU.", "Our DFT code, r²SCAN DFPT Γ-point phonons with their ground state (12 atoms, 96 k-points): 46 s on 16 vCPUs (AMD EPYC).", "pydefect, finite-size charge corrections, 19 runs: 2 to 3 s each on 4 vCPUs, summing to 43 s.", "Its runs, timed or not, include those on the perfect crystal, and the semilocal search for the defect's structures."]}}